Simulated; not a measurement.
{"material": "amorphous Si₅₁Al₄₉ oxynitride with 47% N", "family": "silicate glasses and oxynitrides", "design": {"base": "Al", "second": "Si", "second_percent": 51, "third": null, "third_percent": 0, "fourth": null, "fourth_percent": 0, "nitrogen": 47}, "nominal_atomic_percent": {"Al": 20.24, "N": 27.59, "O": 31.11, "Si": 21.07}, "method": "One cell of this glass, which learned potentials quenched from the melt and DFT then relaxed. One cell's values scatter about the glass's. Springs kept the hot anions from pairing. So fast a quench leaves more disorder than a real glass has, and the composition may really crystallise or unmix. VASP then calculated the cells in r²SCAN+rVV10 at one k-point, without spin. A cell counts as relaxed if no force is over 0.15 eV/Å. A learned potential proposes how the ions follow a strain or a field, and directions in which it slides are pinned. That can leave one cell's modulus a fifth too high. The moduli are Voigt's averages, an upper bound. Neighbours are counted within 1.32 times the cation's usual distance to its three nearest anions, and their means are over the cations. The mean bond length averages each kind of bond's median. The formation energy is from the elements' crystals and molecules, whose runs had their own cutoff and k-meshes, with no correction. The electrons' responses are plain r²SCAN's. The spectrum is of independent electrons on a finer mesh, with the empty bands raised by HSE06's shift. Tauc's line is fitted where α is 30,000 to 200,000 per cm, and no gap is given where it ends well below the cells' lowest transitions. The index is at 633 nm, from ε∞ in a finite field, with that spectrum's dispersion.", "check_against_measurements": {"summary": "Against measurements on dense films and bulk glasses of oxides and oxynitrides, this method's mean error, and its root-mean-square error in a change, were: density 1% low and 5% (45 cases); Young's modulus 18% low and 21% (29 cases); index 1% high and 3% (34 cases); dielectric constant κ 3% low and 37% (76 cases); Tauc gap 13% low and 23% (31 cases, and 1 with no value). Over amorphous materials of all sorts, they were 1% high and 2% for 50 bond lengths, and 1% high and 13% for 53 coordination numbers. No formation energy or thermal conductivity was compared.", "properties": {"density": {"bar": "met", "least_change_taken_as_resolved": "12%"}, "Young's modulus": {"bar": "missed, with an error in a change of 21% (23% among films), against a bar of 11% and 64% for predicting no change", "least_change_taken_as_resolved": "26%"}, "refractive index": {"bar": "missed, with an error in a change of 4.1% among films, against a bar of 3.5% and 19% for predicting no change", "least_change_taken_as_resolved": "7%"}, "dielectric constant κ": {"bar": "missed, with an error in a change of 37% (45% among films), against a bar of 15% and 90% for predicting no change", "least_change_taken_as_resolved": "57%"}, "Tauc gap": {"bar": "missed, with an error in a change of 23%, against a bar of 9% and 39% for predicting no change", "least_change_taken_as_resolved": "26%"}, "mean bond length": {"bar": "missed, with an error in a change of 2.7% among films, against a bar of 2% and 22% for predicting no change", "least_change_taken_as_resolved": "4%"}, "mean coordination number": {"bar": "missed, with an error in a change of 13% (15% among films), against a bar of 10% and 69% for predicting no change", "least_change_taken_as_resolved": "17%"}}}, "atoms_in_the_cell": {"Al": 21, "N": 29, "O": 32, "Si": 22}, "density_g_per_cm3": 2.951, "youngs_modulus_gpa": 189.719, "mean_coordination": 4.186, "mean_bond_length_angstrom": 1.772, "formation_energy_ev_per_atom": -2.124, "bulk_modulus_gpa": 140.838, "shear_modulus_gpa": 74.371, "failures": [], "structure_from_the_learned_potential": {"cubic_cell_side_angstrom": 10.589, "positions_angstrom": {"Al": [[3.843, 4.493, 9.376], [8.828, 6.058, 0.835], [8.157, 7.201, 3.821], [5.227, 3.726, 6.355], [5.524, 0.194, 10.498], [8.178, 10.254, 4.638], [1.011, 0.223, 4.561], [1.086, 0.507, 7.434], [6.226, 1.529, 4.787], [0.421, 5.775, 6.443], [6.452, 8.177, 1.326], [4.758, 7.325, 3.194], [0.381, 6.094, 2.891], [2.751, 4.409, 6.244], [7.912, 1.662, 9.717], [10.47, 0.807, 0.578], [5.211, 10.495, 2.793], [0.373, 3.268, 7.884], [2.833, 9.966, 1.614], [6.096, 0.637, 7.37], [2.166, 8.461, 4.028]], "N": [[7.14, 1.88, 0.801], [9.926, 7.187, 6.901], [7.499, 0.845, 6.122], [2.943, 3.169, 2.53], [7.573, 5.652, 4.693], [2.161, 0.762, 5.917], [2.717, 5.794, 10.223], [9.334, 0.713, 2.018], [9.341, 0.505, 9.723], [2.254, 6.152, 6.286], [2.693, 8.443, 0.461], [9.07, 3.265, 5.426], [5.046, 6.934, 1.039], [3.576, 2.9, 10.335], [1.011, 2.22, 0.814], [8.806, 8.602, 4.834], [1.115, 3.724, 6.237], [6.943, 0.447, 3.42], [4.233, 0.718, 1.355], [0.39, 2.751, 3.486], [8.201, 3.139, 3.013], [9.722, 0.807, 4.66], [10.231, 9.906, 7.207], [0.84, 4.841, 1.643], [4.6, 10.222, 6.985], [5.352, 3.269, 2.293], [1.133, 4.013, 9.363], [6.658, 9.906, 1.097], [7.385, 4.814, 1.016]], "O": [[10.26, 6.158, 10.41], [1.587, 1.678, 8.663], [1.615, 7.252, 3.006], [8.313, 8.691, 8.647], [5.055, 1.927, 6.479], [0.037, 5.333, 4.544], [10.109, 1.803, 7.295], [1.366, 10.386, 0.472], [0.119, 8.734, 9.581], [3.732, 7.922, 4.831], [4.768, 9.487, 9.561], [6.42, 0.909, 9.041], [3.928, 3.791, 5.001], [9.748, 4.61, 7.53], [6.852, 4.628, 7.065], [5.454, 5.175, 9.642], [4.268, 5.669, 3.308], [9.274, 6.671, 2.49], [8.072, 3.193, 8.908], [4.249, 8.994, 2.641], [7.42, 7.119, 0.312], [6.409, 3.293, 4.949], [2.326, 9.641, 8.55], [6.566, 7.712, 3.083], [1.973, 10.107, 3.217], [7.147, 7.332, 6.852], [3.931, 4.115, 7.577], [4.607, 0.702, 4.425], [5.057, 6.028, 5.972], [8.126, 6.008, 8.767], [3.971, 7.75, 7.64], [0.893, 8.985, 5.158]], "Si": [[8.231, 4.535, 8.111], [3.672, 7.003, 6.227], [3.829, 0.701, 5.918], [3.5, 7.028, 0.378], [1.597, 9.159, 9.997], [7.849, 3.979, 4.467], [6.24, 5.831, 0.28], [0.098, 3.701, 4.899], [7.633, 0.536, 1.78], [8.487, 7.309, 7.828], [4.151, 4.08, 3.329], [1.298, 3.278, 2.1], [9.067, 1.648, 6.063], [1.895, 2.607, 9.995], [7.01, 3.32, 1.722], [4.035, 2.462, 1.364], [1.03, 5.265, 10.544], [9.592, 9.7, 8.801], [9.487, 1.906, 3.225], [3.953, 9.276, 8.203], [10.085, 8.652, 6.019], [6.685, 6.022, 6.082]]}}, "structure_relaxed_by_dft": {"cubic_cell_side_angstrom": 10.576, "positions_angstrom": {"Al": [[3.854, 4.483, 9.362], [8.822, 6.061, 0.825], [8.149, 7.197, 3.812], [5.22, 3.722, 6.348], [5.513, 0.197, 10.49], [8.173, 10.242, 4.635], [1.005, 0.214, 4.557], [1.088, 0.503, 7.427], [6.215, 1.524, 4.787], [0.415, 5.763, 6.451], [6.434, 8.168, 1.327], [4.75, 7.329, 3.214], [0.38, 6.097, 2.88], [2.747, 4.409, 6.237], [7.898, 1.657, 9.705], [10.465, 0.805, 0.579], [5.215, 10.482, 2.781], [0.366, 3.268, 7.874], [2.83, 9.948, 1.615], [6.085, 0.625, 7.364], [2.17, 8.448, 4.033]], "N": [[7.128, 1.876, 0.8], [9.9, 7.173, 6.9], [7.49, 0.84, 6.12], [2.944, 3.182, 2.518], [7.563, 5.651, 4.688], [2.152, 0.763, 5.907], [2.71, 5.774, 10.203], [9.326, 0.723, 2.017], [9.329, 0.502, 9.723], [2.242, 6.154, 6.277], [2.686, 8.42, 0.458], [9.06, 3.258, 5.414], [5.041, 6.918, 1.024], [3.578, 2.892, 10.313], [1.022, 2.214, 0.818], [8.802, 8.59, 4.825], [1.107, 3.735, 6.232], [6.941, 0.453, 3.425], [4.227, 0.717, 1.352], [0.395, 2.756, 3.485], [8.194, 3.145, 3.001], [9.712, 0.805, 4.655], [10.222, 9.891, 7.203], [0.828, 4.839, 1.632], [4.59, 10.199, 6.965], [5.351, 3.275, 2.276], [1.111, 3.995, 9.363], [6.64, 9.901, 1.112], [7.391, 4.806, 0.989]], "O": [[10.247, 6.161, 10.381], [1.586, 1.662, 8.658], [1.641, 7.232, 3.004], [8.29, 8.691, 8.636], [5.048, 1.922, 6.477], [0.037, 5.336, 4.528], [10.106, 1.801, 7.285], [1.368, 10.37, 0.475], [0.113, 8.72, 9.577], [3.741, 7.922, 4.838], [4.772, 9.476, 9.55], [6.409, 0.902, 9.035], [3.922, 3.789, 4.993], [9.726, 4.604, 7.52], [6.837, 4.612, 7.049], [5.458, 5.178, 9.613], [4.277, 5.672, 3.309], [9.267, 6.671, 2.482], [8.044, 3.178, 8.89], [4.241, 8.983, 2.636], [7.418, 7.125, 0.314], [6.4, 3.288, 4.94], [2.325, 9.626, 8.538], [6.553, 7.71, 3.092], [1.964, 10.09, 3.214], [7.12, 7.328, 6.85], [3.925, 4.112, 7.568], [4.602, 0.7, 4.416], [5.041, 6.008, 5.976], [8.097, 5.999, 8.763], [3.975, 7.728, 7.65], [0.897, 8.962, 5.16]], "Si": [[8.21, 4.526, 8.104], [3.663, 6.993, 6.233], [3.818, 0.699, 5.907], [3.494, 7.006, 0.371], [1.596, 9.14, 9.988], [7.841, 3.98, 4.459], [6.245, 5.833, 0.266], [0.099, 3.705, 4.893], [7.629, 0.537, 1.784], [8.463, 7.302, 7.826], [4.157, 4.079, 3.318], [1.295, 3.281, 2.096], [9.056, 1.645, 6.059], [1.898, 2.597, 9.982], [7.01, 3.321, 1.708], [4.033, 2.459, 1.355], [1.026, 5.261, 10.523], [9.58, 9.69, 8.795], [9.479, 1.915, 3.227], [3.953, 9.26, 8.194], [10.072, 8.636, 6.02], [6.67, 6.016, 6.074]]}}, "run_times": ["melt and quench on the learned potential PET-MAD-S 1.6 (with VASP's single points, to correct its pressure), 6 runs (99 to 104 atoms): 5,234 to 5,601 s each on 4 vCPUs (Intel Xeon).", "r²SCAN+rVV10 relaxation in VASP, 6 runs (99 to 104 atoms): 271 to 481 s each on 16 vCPUs (AMD EPYC).", "r²SCAN response to a field in VASP, 4 runs (99 to 104 atoms): 758 to 965 s each on 16 vCPUs (AMD EPYC).", "r²SCAN+rVV10 force constants in VASP, 4 runs (99 to 104 atoms): 463 to 754 s each on 16 vCPUs (AMD EPYC, Intel Xeon).", "r²SCAN+rVV10 elastic constants in VASP, 6 runs (99 to 104 atoms): 700 to 1,622 s each on 16 vCPUs (AMD EPYC).", "HSE06 levels in VASP, 4 runs (99 to 104 atoms): 129 to 225 s each on 16 vCPUs (AMD EPYC).", "r²SCAN optical spectrum in VASP, 4 runs (99 to 104 atoms): 483 to 590 s each on 16 vCPUs (AMD EPYC)."]}